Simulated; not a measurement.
{"formula": "Sr2AuAl", "space_group": "R3m", "property": "magnetic moments under pressure", "method": {"name": "r²SCAN+rVV10, from cells of slightly less and more volume with the shape and atoms relaxed, at 0 K", "program": "dft", "known_error": "In our tests of r²SCAN on three strongly magnetic metals, the net moment's fall with pressure was within 12% of the measured one in two of them, but three times too small in YFe₂, and in 29 crystals whose d ln m/d ln V was 1 or more, another meta-GGA found no magnetic order in half, and typically differed by a factor of two in the rest."}, "notes": ["Its molecules, chains or layers are only weakly bound to one another, so the modulus, and any slope per GPa, is rough.", "The values leave out spin–orbit coupling."], "caution": "Some of these results are doubtful; see the notes after them.", "structure": {"cell": {"a": 4.514, "c": 23.872}, "sites": [["Sr", "3a", 0, 0, 0], ["Sr", "3a", 0, 0, 0.174], ["Au", "3a", 0, 0, 0.4198], ["Al", "3a", 0, 0, 0.7538]], "relaxed_in": "r²SCAN+rVV10", "starting_structure": "a calculated one from the Alexandria database"}, "values": {"log_moment_slope_with_log_volume": null, "hydrostatic_bulk_modulus_GPa": 20.7}, "ground_state": {"method": "r²SCAN+rVV10", "program": "dft", "energy_above_hull_meV_per_atom": 44, "magnetic_order": "ferromagnetic", "kind_of_order_is_decided_in_this_method": false}, "notes_on_the_results": {"notes": ["With 2% less and more volume (steps of 0.02 in ln V), and the shape and atoms relaxed, in the same magnetic order, the pressure changes by +0.44 and −0.39 GPa, which is a bulk modulus of 20.7 GPa. Each 1% of volume changes a by 0.13% and c by 0.74%.", "The integral of the spin density's size, which is 0.17 μB per atom, changes by −0.30% when squeezed and by +1.00% when stretched. Those make no single slope, as where the spin state changes. The squeezed side alone gives a d ln m/d ln V of 0.15 and the stretched side 0.50, and neither counts as a result.", "The remaining notes are on the crystal's structure and ground state.", "The magnetic order is undecided, since no order with opposed spins was tried. DFT often gives a metal weak moments that the real one lacks, so this one's may not be real."]}, "run_times": {"this_property": ["r²SCAN+rVV10 relaxation in a fixed cell, 5 runs (4 atoms, 1,728 k-points, spin-polarised): from 57 s (2 steps) to 2.9 min (3 steps) on 16 vCPUs (Intel Xeon), summing to 7.8 min."]}}